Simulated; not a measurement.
{"formula": "KPb2BiCl8", "space_group": "P2/m", "property": "orbital make-up of the electronic states", "method": {"name": "r²SCAN+rVV10, with Löwdin's projections of the states", "program": "our DFT code", "known_error": "In our tests on 61 crystals, our DFT code and VASP agreed within 0.05 eV on a centre and 1 point on a share nine times in ten, but another choice of orbitals often changes a share by 10 to 60% of itself, and typically moves a centre by 0.1 eV, or by 0.3 for an early metal's d and 0.7 for a metal's p."}, "notes": ["Our DFT code projects the states on free atoms' orbitals, made orthogonal by Löwdin's method, and our own script averages over energy, so counts and shares are approximate.", "A shell's centre is the mean energy of the middle 80% of its filled states, over all its element's atoms, and its marks are the means around their 10% and 90% points. Its count includes its share of the bonds, so a formally empty shell has one too.", "Energies are from the valence-band top, and states are counted down to −17 eV. A shell may have gaps between its marks, so its centre is a mean and needn't be a level. Weight in a distant band can pull a mark far out, and the centre too.", "The shares of the highest filled and the lowest empty state are means over any states that are degenerate with them. Those within 0.3 eV can differ, since a flatter band nearby can outweigh that state.", "The rest of the states lies in shells that aren't named, such as most elements' outer s, or in no orbital, as between the atoms. Most metals' empty p shells aren't projected on, so their neighbours' counts and shares take in part of that weight.", "These states are calculated without spin–orbit coupling, which would split Bi 6p and Pb 6p.", "The remaining notes are on the crystal's structure and ground state.", "Without spin–orbit coupling, the gap in r²SCAN+rVV10 of a compound of Pb, Bi or Po can be far wider than the real one, as it is in PbTe and Bi₂Te₃.", "With spin–orbit coupling a gap in r²SCAN+rVV10 is usually too narrow, so it needn't be nearer the real one than the gap without."], "structure": {"cell": {"a": 6.539, "b": 8.767, "c": 6.617, "beta": 90.36}, "sites": [["K", "1a", 0, 0, 0], ["Pb", "2l", 0.5, 0.247, 0.5], ["Bi", "1b", 0, 0.5, 0], ["Cl", "2m", 0.2604, 0, 0.6249], ["Cl", "2n", 0.2309, 0.5, 0.6568], ["Cl", "4o", 0.2497, 0.2763, 0.1407]], "relaxed_in": "r²SCAN+rVV10", "starting_structure": "a calculated one from the Alexandria database"}, "values": {"filled_shells": {"K 3p": {"electrons_per_atom": 6.0, "centre_eV": -11.71, "lower_mark_eV": -11.7, "upper_mark_eV": -11.7}, "Pb 6s": {"electrons_per_atom": 2.0, "centre_eV": -6.12, "lower_mark_eV": -7.9, "upper_mark_eV": -0.6}, "Pb 6p": {"electrons_per_atom": 1.2, "centre_eV": null, "lower_mark_eV": null, "upper_mark_eV": -2.1}, "Bi 6s": {"electrons_per_atom": 2.0, "centre_eV": -9.29, "lower_mark_eV": -13.2, "upper_mark_eV": -2.0}, "Bi 6p": {"electrons_per_atom": 1.8, "centre_eV": null, "lower_mark_eV": null, "upper_mark_eV": -2.9}, "Cl 3p": {"electrons_per_atom": 5.5, "centre_eV": -1.96, "lower_mark_eV": -3.6, "upper_mark_eV": -1.0}}, "shares_within_0.3_eV_of_the_valence_band_top_percent": {"Cl 3p": 76, "Pb 6s": 15, "Bi 6s": 7, "Pb 6p": 1, "the rest": 1}, "shares_within_0.3_eV_of_the_conduction_band_bottom_percent": {"Bi 6p": 40, "Pb 6p": 35, "Cl 3p": 12, "the rest": 12}, "shares_of_the_highest_filled_state_percent": {"Cl 3p": 75, "Pb 6s": 15, "Bi 6s": 9, "the rest": 1}, "shares_of_the_lowest_empty_state_percent": {"Pb 6p": 40, "Bi 6p": 40, "Cl 3p": 7, "the rest": 14}}, "ground_state": {"method": "r²SCAN+rVV10", "program": "our DFT code", "energy_above_hull_meV_per_atom": 65, "magnetic_order": "none"}, "notes_on_the_results": {"notes": ["Part of Pb 6p lies far down, among the s bands, which pull its lower mark down to −14.4 eV, and can pull its centre too, which comes out at −4.58 eV, so neither is given as a value.", "Part of Bi 6p lies far down, among the s bands, which pull its lower mark down to −14.4 eV, and can pull its centre too, which comes out at −5.00 eV, so neither is given as a value.", "The highest energy at which K 3p holds most of the states is −11.65 eV, and the next band begins 1.75 eV above that."]}, "run_times": {"this_property": ["Our DFT code, r²SCAN+rVV10 single point with density of states (12 atoms, 48 k-points, 567-point k-mesh for the density of states): 43 s on 16 vCPUs (Intel Xeon)."]}}